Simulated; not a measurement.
{"title": "SiHCl₃(g) → SiCl₃* + H*, at neighbouring atoms of two dimers in one row (bare Si and bare Ge) on Si(001)-2×1", "sort": "dissociative adsorption", "process": "epitaxy on Si from the vapour, or its doping, pretreatment or contamination", "equation": "SiHCl₃(g) → SiCl₃* + H*", "surface": "Si(001)-2×1: rows of dimers, eight to a cell. It is clean. The site is neighbouring atoms of two dimers in one row (Si and Ge), which are bare. In the equation, * marks a group on the surface.", "molecules": ["trichlorosilane"], "series": [{"series": "dissociative adsorption, as the reaction changes (crystal: Si; face: (001)-2×1; cover of the other sites: none; at neighbouring atoms of two dimers in one row (bare Si and bare Ge))", "what_changes": "the reaction", "here": "SiHCl₃(g) → SiCl₃* + H*"}, {"series": "dissociative adsorption, as the site's atoms change (reaction: SiHCl₃(g) → SiCl₃* + H*; crystal: Si; face: (001)-2×1; cover of the other sites: none; site: neighbouring atoms of two dimers in one row)", "what_changes": "the site's atoms", "here": "at neighbouring atoms of two dimers in one row (bare Si and bare Ge)"}, {"series": "dissociative adsorption, as the site changes (reaction: SiHCl₃(g) → SiCl₃* + H*; crystal: Si; face: (001)-2×1; cover of the other sites: none; site's atoms: Si and Ge)", "what_changes": "the site", "here": "at neighbouring atoms of two dimers in one row (bare Si and bare Ge)"}], "method": {"slab": "The slab has 7 atomic layers, and was built at the bulk's r²SCAN+rVV10 lattice constants. Its lowest two layers are held, as is the underside's ending of H. The top's reconstruction and cover were chosen, and weren't tested against others. For this record DFT relaxed all but the 64 held atoms of the slab's 144 (GeSi₁₁₁H₃₂), in a periodic cell of 15.37 by 15.37 Å at 90° (2.36 nm²) that is 27.5 Å high.", "dft": "Plane-wave PAW DFT in our DFT code, with a cutoff of 510 eV (around which the plane waves fade out), the single k-point (0.25, 0.25), Gaussian smearing of 0.02 eV and a dipole correction. Each gas is one molecule in a box, at the same cutoff. Structures were converged on r²SCAN+rVV10's own forces, to 0.03 eV/Å unless a doubt says otherwise, by our optimiser, in which a learned potential only chooses the next point. Each energy is then a single point with a search for lower electronic states, magnetic ones included. The values in HSE06-D3(BJ), rev-vdW-DF2 and RPBE are such single points on r²SCAN+rVV10's structures, and not those methods' own minima or saddles. RPBE has no dispersion term, so can put a state that dispersion binds, as it does a large adsorbed molecule, far too high.", "search": "Paths were searched with the potential PET-MAD (PET-MAD-S 1.6, learned from r²SCAN without spin), with D3(BJ) added. From 2 choices of reacting atoms it relaxed 103 poses with the bonds half made, tried to climb from 10 of them to saddles, and drove the bonds from 10 other starts, and found 4 paths, repeats included. The choices were of these sorts: SiCl₃ goes to the Si atom and H to the Ge atom; SiCl₃ goes to the Ge atom and H to the Si atom. One of the lowest paths was then tried in DFT. Each saddle has a negative curvature in DFT, and was followed down on both sides. A lower path, or another reaction altogether, may exist. Any barrier between the gas and the path's start wasn't searched for in DFT.", "zero_point_terms": "They are harmonic, from the vibrations of 12 atoms at and around the reacting bonds, with all the others held. Each is for r²SCAN+rVV10's own states, and needn't suit a method whose value is between others.", "warnings": "The optimiser's points go through the program's interface for dynamics, which can warn of a trajectory's energy whenever the search jumps to an unrelated structure. A real change of electronic state at a given structure shows against its single point, and is then listed as a doubt."}, "known_errors": ["This sort of step missed our check against measurements. Against 3 measured activation energies of hydrides' and HCl's sticking on Si(001) and Ge(001), with zero-point terms added and the lowest of our mechanisms for each, r²SCAN+rVV10 was off by 0.33 eV on average (98% of their mean size), and too low in each. On the same structures the error was 0.26 eV (77%) in HSE06-D3(BJ), 0.21 eV (62%) in rev-vdW-DF2, 0.19 eV (57%) in RPBE. An apparent activation energy of sticking is only a rough measure of the saddle's energy from the gas.", "In 94 random steps of this kind, a second search with two to four times the tries found a path more than 0.1 eV lower, or one with no barrier, in 6, where barriers averaged 1.0 eV. Six slower ones hadn't ended, and neither search can find a mechanism that wasn't among its routes.", "On our structures, mostly of non-metals, VASP's single points repeated 133 of r²SCAN+rVV10's barriers to 0.008 eV on average (1% of their mean size), and 159 reaction energies to 0.012 eV (1%). A finer k-mesh moved such values by under 0.01 eV on average (under 1%), and by 0.17 eV at most.", "Energies are electronic ones, extrapolated to no smearing, with no zero-point, thermal or entropy terms and no spin–orbit coupling. They hold for this slab and coverage, and the slab's size wasn't varied for this case."], "doubts": ["Some of these results are doubtful; see the notes after them."], "reacting_bonds": {"site_and_mechanism": "SiCl₃ goes to the Ge atom and H to the Si atom", "bonds_to_form": ["Si145–Ge15", "H149–Si11"], "bonds_to_break": ["Si145–H149"]}, "outcome": "One saddle was found on the path.", "values": [{"quantity": "barrier", "definition": "The energy of the saddle less that of the adsorbed complex. The path itself starts 0.03 eV above the latter, and no barrier between those two was calculated.", "eV": {"r²SCAN+rVV10": 0.38, "HSE06-D3(BJ)": 0.46, "rev-vdW-DF2": 0.39, "RPBE": 0.49}, "agreement": "The slab's 3 methods with dispersion span 0.08 eV, or 21% of r²SCAN+rVV10's value.", "zero_point_term_to_add_eV": {"r²SCAN+rVV10": -0.06}}, {"quantity": "saddle's energy from the gas", "definition": "The energy of the saddle less that of the reactants apart. It's negative where the saddle lies below the gas's level.", "eV": {"r²SCAN+rVV10": -0.02, "HSE06-D3(BJ)": -0.14, "rev-vdW-DF2": -0.02, "RPBE": 0.69}, "agreement": "The slab's 3 methods with dispersion agree on the sign, and span 0.12 eV.", "zero_point_term_to_add_eV": {"r²SCAN+rVV10": -0.05}}, {"quantity": "reverse barrier", "definition": "The energy of the saddle less that of the path's end.", "eV": {"r²SCAN+rVV10": 2.03, "HSE06-D3(BJ)": 2.03, "rev-vdW-DF2": 1.6, "RPBE": 1.58}, "agreement": "The slab's 3 methods with dispersion span 0.43 eV, or 21% of r²SCAN+rVV10's value.", "zero_point_term_to_add_eV": {"r²SCAN+rVV10": -0.07}}, {"quantity": "largest rise", "definition": "Each method's own largest rise from one state to a later one, between the reactants and the products, among the states that it calculated. In r²SCAN+rVV10 it's from the adsorbed complex to the saddle.", "eV": {"r²SCAN+rVV10": 0.38, "HSE06-D3(BJ)": 0.46, "rev-vdW-DF2": 0.39, "RPBE": 0.69}, "agreement": "The slab's 3 methods with dispersion span 0.08 eV, or 21% of r²SCAN+rVV10's value.", "zero_point_term_to_add_eV": {"r²SCAN+rVV10": -0.06}}, {"quantity": "adsorption energy", "definition": "The energy of the adsorbed complex less that of the reactants apart. It's negative where the gas binds, before it reacts. Only places near the reacting sites were searched.", "eV": {"r²SCAN+rVV10": -0.4, "HSE06-D3(BJ)": -0.59, "rev-vdW-DF2": -0.41, "RPBE": 0.21}, "agreement": "The slab's 3 methods with dispersion agree on the sign, and span 0.19 eV, or 47% of r²SCAN+rVV10's value. RPBE, without dispersion, has the opposite sign to r²SCAN+rVV10.", "zero_point_term_to_add_eV": {"r²SCAN+rVV10": 0.01}}, {"quantity": "reaction energy", "definition": "The energy of the path's end less that of the reactants apart. It's negative where the step releases energy. The product is the minimum in which this path ends, and may not be the lowest.", "eV": {"r²SCAN+rVV10": -2.05, "HSE06-D3(BJ)": -2.16, "rev-vdW-DF2": -1.61, "RPBE": -0.89}, "agreement": "The slab's 3 methods with dispersion agree on the sign, and span 0.55 eV, or 27% of r²SCAN+rVV10's value. RPBE, without dispersion, has the same sign as r²SCAN+rVV10.", "zero_point_term_to_add_eV": {"r²SCAN+rVV10": 0.01}}], "rate_constants": {"about": "log₁₀ of rates in s⁻¹ over one saddle at one site, by harmonic transition-state theory. Each takes its method's energies, and r²SCAN+rVV10's quantum vibrations of the atoms that the zero-point terms cover, with those under 50 cm⁻¹ raised to that. The spread is that of the methods with dispersion. It isn't the whole error, since tunnelling, other paths, anharmonic motion and the other atoms' entropy are left out. None is given where a barrier is too low for the theory, or from a molecule that the method binds by under 3kT. They haven't been checked against measurements, and aren't rates of growth or etching.", "tables": [{"of": "From the gas over the saddle. It's for a free site and an ideal gas at 1 Torr, and holds while adsorbed molecules mostly desorb again. None is given where they would mostly fill the site.", "rates": [{"celsius": 400, "log10_per_second": {"r²SCAN+rVV10": 1.1, "HSE06-D3(BJ)": 1.9, "rev-vdW-DF2": 1.0, "RPBE": -4.3}, "spread_in_decades": 0.9}, {"celsius": 600, "log10_per_second": {"r²SCAN+rVV10": 1.2, "HSE06-D3(BJ)": 1.8, "rev-vdW-DF2": 1.1, "RPBE": -3.0}, "spread_in_decades": 0.7}, {"celsius": 800, "log10_per_second": {"r²SCAN+rVV10": 1.3, "HSE06-D3(BJ)": 1.8, "rev-vdW-DF2": 1.2, "RPBE": -2.1}, "spread_in_decades": 0.6}, {"celsius": 1000, "log10_per_second": {"r²SCAN+rVV10": 1.4, "HSE06-D3(BJ)": 1.8, "rev-vdW-DF2": 1.3, "RPBE": -1.5}, "spread_in_decades": 0.5}]}, {"of": "From the adsorbed complex over the saddle. The molecule can desorb instead, so this doesn't rank gases by how readily they react.", "rates": [{"celsius": 400, "log10_per_second": {"r²SCAN+rVV10": 9.3, "HSE06-D3(BJ)": 8.7, "rev-vdW-DF2": 9.2, "RPBE": null}, "spread_in_decades": 0.6}, {"celsius": 600, "log10_per_second": {"r²SCAN+rVV10": 9.9, "HSE06-D3(BJ)": 9.4, "rev-vdW-DF2": 9.8, "RPBE": null}, "spread_in_decades": 0.5}, {"celsius": 800, "log10_per_second": {"r²SCAN+rVV10": 10.2, "HSE06-D3(BJ)": 9.9, "rev-vdW-DF2": 10.2, "RPBE": null}, "spread_in_decades": 0.3}, {"celsius": 1000, "log10_per_second": {"r²SCAN+rVV10": 10.5, "HSE06-D3(BJ)": 10.2, "rev-vdW-DF2": 10.4, "RPBE": null}, "spread_in_decades": 0.3}]}, {"of": "Backwards from the path's end over the saddle.", "rates": [{"celsius": 400, "log10_per_second": {"r²SCAN+rVV10": -1.8, "HSE06-D3(BJ)": -1.8, "rev-vdW-DF2": 1.4, "RPBE": 1.6}, "spread_in_decades": 3.2}, {"celsius": 600, "log10_per_second": {"r²SCAN+rVV10": 1.6, "HSE06-D3(BJ)": 1.6, "rev-vdW-DF2": 4.1, "RPBE": 4.2}, "spread_in_decades": 2.5}, {"celsius": 800, "log10_per_second": {"r²SCAN+rVV10": 3.8, "HSE06-D3(BJ)": 3.8, "rev-vdW-DF2": 5.8, "RPBE": 5.9}, "spread_in_decades": 2.0}, {"celsius": 1000, "log10_per_second": {"r²SCAN+rVV10": 5.3, "HSE06-D3(BJ)": 5.3, "rev-vdW-DF2": 7.0, "RPBE": 7.0}, "spread_in_decades": 1.7}]}]}, "notes": ["HSE06-D3(BJ)'s values are less sure, since the program warned of the surface before the step, the saddle, the path's end and the adsorbed complex (dispersion reference change)."], "states": {"about": "All of these are r²SCAN+rVV10's, unless a key names another method. An atom's number is its place in the cell, and a bonded neighbour is any atom within about 1.3 times the sum of the covalent radii, which at a saddle can be a mere contact. Energies count from the surface before the step, with any arriving gas far away. An imaginary wavenumber is from DFT's curvature along a direction that the optimiser's model gave, so its size is a lower limit. Stiff vibrations are the harmonic ones above 1300 cm⁻¹, of the atoms around the reacting bonds alone. Bader's charges are left out where their basins were doubtful, and on a slab with covalent bonds between like atoms, where their signs can mislead. Löwdin's are on another scale, and are too positive by the electrons that their orbitals miss, as their mean shows. Atoms' moments are Hirshfeld's. A slab's gap and edges are those of the whole thin slab at its k-points, surface states and underside included, so they aren't the material's own. Those points omit Γ, so they can overstate even the slab's gap, and serve only to compare states. Where a molecule has no bound empty level, its LUMO is a state of its box. The dipole is the whole cell's, and is positive where its positive end is on top.", "in_order": [{"state": "the surface before the step", "is": "a minimum", "bonded_neighbours_Å": {"Si11": "Si27 2.32, Si23 2.33, Si12 2.34", "Ge15": "Si16 2.45, Si27 2.47, Si31 2.47"}, "loewdin_charges_e": {"Si11": 0.24, "Ge15": -0.16, "mean of all atoms": 0.04}, "gap_eV": {"r²SCAN+rVV10": 0.59, "HSE06-D3(BJ)": 0.97}, "band_edges_from_the_vacuum_eV": {"r²SCAN+rVV10": {"highest_filled": -5.33, "lowest_empty": -4.74}, "HSE06-D3(BJ)": {"highest_filled": -5.49, "lowest_empty": -4.53}}, "dipole_e_Å": -0.3}, {"state": "the arriving gas", "is": "a molecule of SiHCl₃", "lengths_Å": {"Si145–H149": 1.47}, "stiff_vibrations_per_cm": [2303], "bonded_neighbours_Å": {"Si145": "H149 1.47, Cl148 2.03, Cl146 2.03, Cl147 2.03", "H149": "Si145 1.47"}, "loewdin_charges_e": {"Si145": 1.09, "H149": -0.08, "mean of all atoms": 0.07}, "homo_lumo_gap_eV": {"r²SCAN+rVV10": 7.45, "HSE06-D3(BJ)": 8.21}}, {"state": "the adsorbed complex", "is": "a minimum off the path, the lowest that was found with the gas whole, which may lie at another site", "energy_eV": -0.4, "lengths_Å": {"Si145–H149": 1.47, "Cl148–Si11": 3.18, "Cl148–Si23": 3.74}, "stiff_vibrations_per_cm": [2278], "bonded_neighbours_Å": {"Si11": "Si27 2.33, Si23 2.33, Si12 2.36", "Si23": "Si11 2.33, Si39 2.36, Si38 2.38, Si7 2.39", "Si145": "H149 1.47, Cl146 2.02, Cl147 2.03, Cl148 2.05", "Cl148": "Si145 2.05", "H149": "Si145 1.47"}, "loewdin_charges_e": {"Si11": 0.25, "Si23": 0.05, "Si145": 1.06, "Cl148": -0.19, "H149": -0.1, "mean of all atoms": 0.04}, "gap_eV": {"r²SCAN+rVV10": 0.6, "HSE06-D3(BJ)": 0.98}, "dipole_e_Å": -0.26}, {"state": "the path's start", "is": "a minimum", "energy_eV": -0.37, "lengths_Å": {"Si145–Ge15": 4.68, "H149–Si11": 2.0, "Si145–H149": 1.51}}, {"state": "the saddle", "is": "a saddle", "energy_eV": -0.02, "lengths_Å": {"Si145–Ge15": 2.81, "H149–Si11": 1.88, "Si145–H149": 1.6}, "angles_deg": {"H149–Si145–Ge15": 71, "Si145–H149–Si11": 173}, "imaginary_wavenumber_per_cm": 86, "stiff_vibrations_per_cm": [1430], "bonded_neighbours_Å": {"Si11": "H149 1.88, Si27 2.33, Si23 2.37, Si12 2.41", "Ge15": "Si27 2.40, Si16 2.44, Si31 2.45, Si145 2.81", "Si145": "H149 1.60, Cl146 2.05, Cl148 2.07, Cl147 2.08, Ge15 2.81", "H149": "Si145 1.60, Si11 1.88"}, "loewdin_charges_e": {"Si11": 0.22, "Ge15": -0.13, "Si145": 0.98, "H149": -0.11, "mean of all atoms": 0.04}, "gap_eV": {"r²SCAN+rVV10": 0.6, "HSE06-D3(BJ)": 0.97}, "dipole_e_Å": -0.6}, {"state": "the path's end", "is": "a minimum", "energy_eV": -2.05, "lengths_Å": {"Si145–Ge15": 2.36, "H149–Si11": 1.49, "Si145–H149": 4.08}, "stiff_vibrations_per_cm": [2169], "bonded_neighbours_Å": {"Si11": "H149 1.49, Si27 2.35, Si23 2.36, Si12 2.40", "Ge15": "Si145 2.36, Si31 2.39, Si27 2.40, Si16 2.44", "Si145": "Cl147 2.04, Cl146 2.05, Cl148 2.06, Ge15 2.36", "H149": "Si11 1.49"}, "loewdin_charges_e": {"Si11": 0.17, "Ge15": -0.11, "Si145": 0.95, "H149": -0.04, "mean of all atoms": 0.04}, "moments_muB": {"cell": 0.0, "Si16": -0.56, "Si12": 0.56}, "gap_eV": {"r²SCAN+rVV10": 0.62, "HSE06-D3(BJ)": 0.99}, "dipole_e_Å": -0.35}]}, "structures": {"about": "Positions in Å of the reacting groups and the atoms that hold them, with the vacuum along +z. The slab is periodic in its plane, so two bonded atoms may be printed a cell apart. The minima and saddles are r²SCAN+rVV10's.", "the path's start": "Si11 8.65 7.69 14.58; Si12 10.91 7.69 15.28; Ge15 8.27 11.53 15.40; Si16 10.56 11.53 14.55; Si23 7.80 5.66 13.79; Si27 7.79 9.71 13.80; Si31 7.78 13.35 13.81; Si145 6.96 7.64 17.64; Cl146 8.19 7.60 19.23; Cl147 5.81 5.98 17.57; Cl148 5.83 9.31 17.61; H149 7.81 7.65 16.40", "the saddle": "Si11 8.60 7.77 14.73; Si12 10.94 7.72 15.30; Ge15 8.32 11.39 15.16; Si16 10.67 11.50 14.53; Si23 7.78 5.72 13.87; Si27 7.80 9.64 13.60; Si31 7.74 13.36 13.84; Si145 7.53 9.79 17.34; Cl146 8.65 10.95 18.61; Cl147 7.12 8.14 18.54; Cl148 5.62 10.50 16.98; H149 8.11 8.84 16.20", "the path's end": "Si11 8.37 7.66 15.00; Si12 10.77 7.69 14.96; Ge15 8.44 11.53 14.97; Si16 10.88 11.56 14.93; Si23 7.80 5.71 13.80; Si27 7.78 9.57 13.76; Si31 7.78 13.46 13.72; Si145 7.45 11.68 17.11; Cl146 7.49 13.60 17.80; Cl147 8.38 10.47 18.47; Cl148 5.48 11.09 17.00; H149 7.85 7.68 16.39"}, "notes_on_the_results": {"doubts": ["A lower electronic state turned up at the path's end, and was relaxed there. The path itself was followed in a higher one."]}, "run_times": ["relaxations with the learned potential PET-MAD and D3(BJ) (144 atoms): 31 s on 8 vCPUs (Intel Xeon).", "r²SCAN+rVV10 relaxation in our DFT code, with the learned potential PET-MAD choosing the steps, 7 runs (144 to 149 atoms): 48 to 916 s each on 16 vCPUs (AMD EPYC).", "r²SCAN+rVV10 single point in our DFT code, with a search for lower electronic states, 10 runs (144 to 149 atoms): 135 to 987 s each on 16 vCPUs (AMD EPYC).", "search for the step's paths with the learned potential PET-MAD and D3(BJ) (149 atoms): 5,066 s on 16 vCPUs (AMD EPYC).", "r²SCAN+rVV10 relaxation of a molecule in our DFT code, with the learned potential PET-MAD choosing the steps (5 atoms): 15 s on 8 vCPUs (AMD EPYC).", "r²SCAN+rVV10 single point of a molecule in our DFT code, with a search for lower electronic states (5 atoms): 18 s on 8 vCPUs (AMD EPYC).", "r²SCAN+rVV10 search for saddles and their ends in our DFT code, with the learned potential PET-MAD choosing the steps (149 atoms): 928 s on 16 vCPUs (AMD EPYC).", "rev-vdW-DF2 single point of a molecule in our DFT code, with a search for lower electronic states (5 atoms): 12 s on 8 vCPUs (AMD EPYC).", "RPBE single point of a molecule in our DFT code, with a search for lower electronic states (5 atoms): 7 s on 8 vCPUs (AMD EPYC).", "HSE06-D3(BJ) single point of a molecule in our DFT code, with a search for lower electronic states (5 atoms): 16 s on 8 vCPUs (AMD EPYC).", "rev-vdW-DF2 single point in our DFT code, with a search for lower electronic states (144 atoms): 75 s on 16 vCPUs (AMD EPYC).", "RPBE single point in our DFT code, with a search for lower electronic states (144 atoms): 50 s on 16 vCPUs (AMD EPYC).", "HSE06-D3(BJ) single point in our DFT code, with a search for lower electronic states (144 atoms): 21 s on one H200.", "rev-vdW-DF2 single points on 3 structures in our DFT code, with a search for lower electronic states (149 atoms): 379 s on 16 vCPUs (AMD EPYC).", "RPBE single points on 3 structures in our DFT code, with a search for lower electronic states (149 atoms): 284 s on 16 vCPUs (AMD EPYC).", "HSE06-D3(BJ) single points on 3 structures in our DFT code, with a search for lower electronic states (149 atoms): 75 s on one H200.", "r²SCAN+rVV10 force constants by finite differences in our DFT code, 4 runs (144 to 149 atoms): 429 to 4,261 s each on 16 vCPUs (AMD EPYC, Intel Xeon).", "r²SCAN+rVV10 force constants by finite differences in our DFT code (5 atoms): 65 s on 8 vCPUs (AMD EPYC)."]}